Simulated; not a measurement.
{"material": "amorphous Si₀.₇Al₀.₃O₁.₁₃N₀.₄₈ on GaN", "family": "amorphous insulators on GaN and silicon carbide", "design": {"channel": "GaN", "host": "Si", "guest": "Al", "share": 0.3, "nitrogen": 0.3}, "what": "one cell of amorphous Si₀.₇Al₀.₃O₁.₁₃N₀.₄₈", "formula": "Al14N22O54Si33", "method": "Quenched from the melt with the learned potential PET-MAD, which also gave the vibrations, and relaxed with its cell in r²SCAN (our DFT code). The gap with vibrations is from one snapshot, so its difference from the gap at rest is noisy. A gap is at Γ. It passes over one filled level for every 20 anions, and up to as many empty ones that are spread over fewer than ten atoms. The optical permittivity is from r²SCAN in VASP.", "check_against_measurements": {"summary": "Barriers for holes were compared with 18 photoemission values from three groups, mostly of simple oxides on GaN. A change of insulator within one group's values was 0.63 eV off, against 1.03 eV for predicting no change, but among the metal oxides alone it was hardly better than predicting no change. Barriers for electrons failed the same check (1.6 eV off, no better than no change), and oxynitrides, the interface's own dipole and the other properties are unchecked.", "properties": {"barrier for holes": {"bar": "missed, with an error in a change of 0.63 eV, where 0.5 was allowed and predicting no change gives 1.03", "least_change_taken_as_resolved": "0.65 eV"}}, "failed": {"barrier for electrons": "an error in a change of 1.63 eV, against a bar of 0.50 and 1.60 for predicting no change"}}, "known_limit": "Against 12 measured cases on GaN and SiC, ten of this method's conduction edges were within about 0.8 eV, as often high as low. MgO's was about 3 eV too low, and that of an oxide of Al and Ti 1.5 eV too high. So a change in the barrier for electrons between insulators was no better than predicting none.", "caveats": ["By our own rule, a cell is partly crystallised if its cations' strongest Bragg peak is over half a perfect crystal's. Glassy ones have 0.15 to 0.4 of it, and some lie between.", "The hybrid's gaps of these glasses can miss those of real films by about 2 eV either way. Silica's is 9.9 eV against a measured 8.9 (Afanas'ev and Stesmans, 2000), and MgO's barriers on GaN are 2.3 eV for holes and 0.1 for electrons, against a measured 1.2 and 2.8 (Supardan and colleagues, 2019)."], "quench_ps": 13.8, "partly_crystallised": false, "density_g_cm3": 2.466, "optical_permittivity_zz": 2.652, "gap_ev": {"r2scan": 3.817, "hse06": 4.787, "dielectric_dependent_pbe0": 6.713, "dielectric_dependent_pbe0_with_vibrations": 6.329}, "cations": {"Al": {"anions_around": 4.071, "median_bond_angstrom": 1.825}, "Si": {"anions_around": 3.97, "median_bond_angstrom": 1.651}}, "largest_force_left_ev_angstrom": 0.046, "structure_from_learned_potential": {"lattice_angstrom": [[11.872, 0.0, 0.0], [0.0, 11.872, 0.0], [0.0, 0.0, 11.872]], "sites_fractional": [["O", 0.3347, 0.7666, 0.2513], ["O", 0.9692, 0.4353, 0.0542], ["N", 0.512, 0.6279, 0.2757], ["O", 0.4972, 0.2865, 0.9182], ["Al", 0.4779, 0.5966, 0.1294], ["N", 0.4041, 0.2692, 0.7102], ["Si", 0.4148, 0.384, 0.6259], ["O", 0.9202, 0.0349, 0.5855], ["Al", 0.3548, 0.0416, 0.8874], ["O", 0.3786, 0.4771, 0.721], ["O", 0.7305, 0.6097, 0.2399], ["O", 0.6557, 0.5221, 0.4352], ["Si", 0.9624, 0.9525, 0.8701], ["N", 0.842, 0.2458, 0.6998], ["Si", 0.7911, 0.1026, 0.0268], ["N", 0.497, 0.0561, 0.8014], ["Si", 0.5376, 0.7008, 0.7159], ["Al", 0.0529, 0.5288, 0.7558], ["Al", 0.2485, 0.3364, 0.4083], ["Al", 0.5682, 0.7498, 0.9762], ["Si", 0.5475, 0.8046, 0.4897], ["O", 0.8578, 0.2242, 0.0533], ["Si", 0.9849, 0.2728, 0.7105], ["Si", 0.1935, 0.2284, 0.9884], ["O", 0.201, 0.7596, 0.0724], ["Si", 0.4478, 0.2282, 0.2766], ["Si", 0.9749, 0.0526, 0.4572], ["O", 0.8519, 0.8271, 0.567], ["Al", 0.1262, 0.7177, 0.6278], ["O", 0.0133, 0.8408, 0.1748], ["N", 0.3307, 0.312, 0.2672], ["Si", 0.5668, 0.0272, 0.9264], ["O", 0.8066, 0.5862, 0.0146], ["N", 0.0461, 0.8543, 0.9424], ["O", 0.3446, 0.4146, 0.5127], ["O", 0.2508, 0.0655, 0.657], ["Si", 0.8437, 0.9376, 0.6488], ["Al", 0.572, 0.9725, 0.6628], ["O", 0.4292, 0.7453, 0.4556], ["N", 0.5538, 0.8211, 0.6352], ["O", 0.4299, 0.73, 0.0559], ["O", 0.2827, 0.9167, 0.8842], ["Si", 0.9253, 0.8375, 0.2802], ["Si", 0.1565, 0.8809, 0.8456], ["N", 0.5597, 0.9295, 0.1965], ["O", 0.584, 0.6008, 0.6353], ["O", 0.9747, 0.322, 0.2635], ["N", 0.4533, 0.0784, 0.0175], ["O", 0.4047, 0.6847, 0.7576], ["O", 0.944, 0.7301, 0.3702], ["N", 0.4414, 0.086, 0.2687], ["Al", 0.9716, 0.3083, 0.1231], ["Si", 0.1837, 0.136, 0.554], ["O", 0.0095, 0.405, 0.6781], ["O", 0.7124, 0.1966, 0.5156], ["O", 0.5464, 0.2641, 0.3638], ["O", 0.6647, 0.0843, 0.3354], ["O", 0.1628, 0.784, 0.7519], ["N", 0.0776, 0.2079, 0.0556], ["Si", 0.5062, 0.1712, 0.7033], ["N", 0.5994, 0.5878, 0.0388], ["Si", 0.3947, 0.681, 0.3395], ["Si", 0.5559, 0.0041, 0.3209], ["Si", 0.3214, 0.7954, 0.1205], ["O", 0.6472, 0.7359, 0.4246], ["Si", 0.673, 0.2104, 0.3874], ["O", 0.7656, 0.2873, 0.3263], ["Al", 0.2498, 0.5339, 0.4857], ["O", 0.3803, 0.4927, 0.1189], ["O", 0.9062, 0.3928, 0.4668], ["N", 0.6541, 0.1313, 0.9822], ["O", 0.0767, 0.8111, 0.5332], ["N", 0.0955, 0.1973, 0.6572], ["N", 0.8856, 0.0548, 0.9292], ["O", 0.3017, 0.5902, 0.3658], ["Si", 0.5338, 0.2074, 0.019], ["O", 0.1104, 0.0569, 0.4728], ["Si", 0.716, 0.6381, 0.1079], ["Si", 0.161, 0.111, 0.7537], ["Si", 0.0638, 0.779, 0.0633], ["Si", 0.7399, 0.3504, 0.7361], ["O", 0.1947, 0.5568, 0.7953], ["N", 0.2947, 0.3212, 0.0103], ["O", 0.0147, 0.2663, 0.8438], ["Al", 0.0168, 0.4623, 0.5316], ["Si", 0.4453, 0.0034, 0.1475], ["O", 0.7412, 0.4365, 0.6271], ["Al", 0.7057, 0.8948, 0.1579], ["O", 0.0353, 0.5975, 0.6219], ["N", 0.7153, 0.4147, 0.8524], ["Al", 0.3622, 0.2935, 0.8606], ["O", 0.8903, 0.8926, 0.7696], ["O", 0.6399, 0.2282, 0.7141], ["O", 0.2558, 0.6322, 0.601], ["Al", 0.6767, 0.5407, 0.9117], ["Si", 0.3554, 0.3637, 0.1341], ["O", 0.7798, 0.0143, 0.125], ["Si", 0.3059, 0.5936, 0.7274], ["O", 0.5414, 0.3946, 0.5804], ["N", 0.2497, 0.1647, 0.8675], ["Si", 0.9456, 0.553, 0.9971], ["O", 0.5445, 0.9314, 0.4357], ["O", 0.335, 0.9307, 0.1142], ["O", 0.9301, 0.1726, 0.4158], ["O", 0.263, 0.2087, 0.4756], ["Si", 0.6375, 0.6238, 0.344], ["O", 0.7972, 0.8287, 0.2453], ["O", 0.6927, 0.7711, 0.0691], ["O", 0.4909, 0.2746, 0.1375], ["Si", 0.7446, 0.1547, 0.6407], ["N", 0.7226, 0.0145, 0.6676], ["N", 0.9465, 0.9349, 0.3851], ["Si", 0.8975, 0.2991, 0.3708], ["Al", 0.968, 0.1809, 0.9496], ["O", 0.9645, 0.5565, 0.8647], ["O", 0.5134, 0.0921, 0.5944], ["O", 0.5778, 0.8949, 0.9374], ["Si", 0.9561, 0.8187, 0.4751], ["O", 0.0084, 0.6546, 0.0617], ["N", 0.0851, 0.0057, 0.8091], ["N", 0.1406, 0.4367, 0.453], ["O", 0.6063, 0.6835, 0.8396], ["Si", 0.6342, 0.493, 0.5665]]}, "structure_after_r2scan": {"lattice_angstrom": [[11.851, 0.165, 0.08], [0.165, 11.971, -0.072], [0.08, -0.072, 11.757]], "sites_fractional": [["O", 0.3322, 0.7713, 0.2556], ["O", 0.9673, 0.4371, 0.0623], ["N", 0.5111, 0.6298, 0.2757], ["O", 0.4948, 0.2844, 0.9181], ["Al", 0.477, 0.5978, 0.1281], ["N", 0.4029, 0.2714, 0.7095], ["Si", 0.4148, 0.3847, 0.6252], ["O", 0.9255, 0.0303, 0.5888], ["Al", 0.3558, 0.0421, 0.8856], ["O", 0.3827, 0.4813, 0.72], ["O", 0.7317, 0.6114, 0.2386], ["O", 0.6564, 0.5208, 0.4319], ["Si", 0.9669, 0.9532, 0.8685], ["N", 0.8414, 0.2466, 0.699], ["Si", 0.7911, 0.1029, 0.0265], ["N", 0.4981, 0.0569, 0.8001], ["Si", 0.5359, 0.7029, 0.7147], ["Al", 0.0557, 0.5252, 0.7554], ["Al", 0.2448, 0.3358, 0.4083], ["Al", 0.5685, 0.7517, 0.9773], ["Si", 0.5451, 0.8063, 0.4905], ["O", 0.8547, 0.2236, 0.0559], ["Si", 0.9841, 0.2724, 0.7094], ["Si", 0.191, 0.2297, 0.9887], ["O", 0.2024, 0.7626, 0.0747], ["Si", 0.4473, 0.2311, 0.2778], ["Si", 0.9791, 0.048, 0.4588], ["O", 0.8509, 0.827, 0.5669], ["Al", 0.1255, 0.7146, 0.6298], ["O", 0.0063, 0.8395, 0.1706], ["N", 0.3301, 0.3167, 0.2685], ["Si", 0.5669, 0.0258, 0.926], ["O", 0.8096, 0.5904, 0.0131], ["N", 0.0513, 0.8558, 0.9413], ["O", 0.3398, 0.4109, 0.5139], ["O", 0.2544, 0.0647, 0.6532], ["Si", 0.846, 0.9372, 0.6503], ["Al", 0.5736, 0.9742, 0.6618], ["O", 0.4269, 0.7489, 0.4594], ["N", 0.5535, 0.8234, 0.6369], ["O", 0.4291, 0.7329, 0.057], ["O", 0.2877, 0.9179, 0.8833], ["Si", 0.9216, 0.8373, 0.2801], ["Si", 0.1627, 0.8814, 0.8447], ["N", 0.5587, 0.9317, 0.1954], ["O", 0.5791, 0.6017, 0.6309], ["O", 0.9757, 0.3147, 0.2668], ["N", 0.4509, 0.0794, 0.0175], ["O", 0.4031, 0.6872, 0.7581], ["O", 0.9438, 0.7297, 0.3677], ["N", 0.4401, 0.0902, 0.2706], ["Al", 0.9674, 0.3081, 0.1249], ["Si", 0.185, 0.1319, 0.55], ["O", 0.0122, 0.4027, 0.6775], ["O", 0.7132, 0.1944, 0.5166], ["O", 0.5467, 0.2644, 0.364], ["O", 0.6634, 0.0817, 0.3366], ["O", 0.1702, 0.7828, 0.751], ["N", 0.0753, 0.2082, 0.0561], ["Si", 0.507, 0.173, 0.7031], ["N", 0.6009, 0.5931, 0.0376], ["Si", 0.3931, 0.6848, 0.3424], ["Si", 0.5538, 0.0055, 0.322], ["Si", 0.3206, 0.8003, 0.124], ["O", 0.6456, 0.7343, 0.4255], ["Si", 0.6727, 0.2074, 0.3883], ["O", 0.7671, 0.281, 0.328], ["Al", 0.2483, 0.5329, 0.4832], ["O", 0.3848, 0.4914, 0.1144], ["O", 0.9064, 0.3879, 0.4711], ["N", 0.6527, 0.1279, 0.9827], ["O", 0.0757, 0.8064, 0.5344], ["N", 0.0944, 0.1935, 0.6543], ["N", 0.8875, 0.057, 0.9265], ["O", 0.303, 0.5938, 0.3675], ["Si", 0.5319, 0.2059, 0.0186], ["O", 0.1151, 0.0496, 0.4704], ["Si", 0.716, 0.6411, 0.1067], ["Si", 0.162, 0.1099, 0.7517], ["Si", 0.0652, 0.7779, 0.0607], ["Si", 0.7372, 0.3513, 0.737], ["O", 0.1952, 0.5579, 0.7965], ["N", 0.2902, 0.3212, 0.0126], ["O", 0.014, 0.2647, 0.8436], ["Al", 0.0155, 0.4611, 0.531], ["Si", 0.4432, 0.0061, 0.1486], ["O", 0.7378, 0.4364, 0.6277], ["Al", 0.7059, 0.8967, 0.1567], ["O", 0.0353, 0.5961, 0.6238], ["N", 0.7121, 0.4137, 0.8565], ["Al", 0.3606, 0.2937, 0.8616], ["O", 0.8954, 0.891, 0.7698], ["O", 0.6389, 0.2294, 0.7164], ["O", 0.2558, 0.63, 0.6006], ["Al", 0.6769, 0.5451, 0.9076], ["Si", 0.3534, 0.3665, 0.1346], ["O", 0.7808, 0.0126, 0.1224], ["Si", 0.3067, 0.5962, 0.7281], ["O", 0.5407, 0.3947, 0.5753], ["N", 0.2493, 0.165, 0.8661], ["Si", 0.9476, 0.5521, 0.9995], ["O", 0.5426, 0.9315, 0.4358], ["O", 0.3337, 0.9343, 0.118], ["O", 0.9339, 0.1692, 0.4217], ["O", 0.259, 0.2069, 0.4703], ["Si", 0.6366, 0.6237, 0.3433], ["O", 0.7921, 0.8328, 0.2509], ["O", 0.694, 0.7732, 0.0684], ["O", 0.4908, 0.2747, 0.1382], ["Si", 0.7456, 0.1543, 0.6426], ["N", 0.7244, 0.0157, 0.6701], ["N", 0.9478, 0.9325, 0.3857], ["Si", 0.8979, 0.2933, 0.3749], ["Al", 0.9676, 0.1806, 0.9498], ["O", 0.9656, 0.5482, 0.8657], ["O", 0.5174, 0.0943, 0.5923], ["O", 0.5765, 0.8943, 0.9354], ["Si", 0.9566, 0.8166, 0.4746], ["O", 0.0153, 0.6534, 0.0567], ["N", 0.0894, 0.0046, 0.8068], ["N", 0.1385, 0.4414, 0.4466], ["O", 0.6063, 0.6836, 0.8374], ["Si", 0.6318, 0.4919, 0.5638]]}, "run_times": ["r²SCAN and HSE06 on the channel's crystal in our DFT code (4 atoms): 11 s on 16 vCPUs (Intel Xeon).", "melt, quench and vibrations of the glass with PET-MAD, 6 runs (123 atoms): 1,750 to 4,519 s each on 4 vCPUs (AMD EPYC, Intel Xeon).", "r²SCAN relaxation of the glass in our DFT code, 6 runs (123 atoms): 92 to 178 s each on 16 vCPUs (AMD EPYC, Intel Xeon).", "levels of the glass in our DFT code, once with HSE06 and twice with dielectric-dependent PBE0, 6 runs (123 atoms): 161 to 270 s each on 16 vCPUs (AMD EPYC, Intel Xeon).", "melt and quench of the insulator on the channel with PET-MAD, 10 runs (306 atoms): 695 to 3,487 s each on 16 vCPUs (AMD EPYC, Intel Xeon).", "r²SCAN relaxation of the stack in our DFT code, 10 runs (396 atoms): 318 to 1,191 s each on 16 vCPUs (AMD EPYC, Intel Xeon)."]}